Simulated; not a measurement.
{"formula": "Rb2TcBr2Cl4", "space_group": "I4/mmm", "property": "magnetocrystalline anisotropy and orbital moments", "method": {"name": "r²SCAN with spin–orbit coupling, in the projected form, by second variation", "program": "dft", "known_error": "On insulators with first-row d³ or high-spin d⁵ ions in our tests, it missed the measured anisotropy by up to 0.35 meV per magnetic atom. On eight of those in the DFT code, second variation missed by up to 0.13 meV, which was half of that crystal's measured value, and gave the wrong sign for one with a tiny anisotropy. r²SCAN has no unique form for spins that can tilt. On 60 random magnets with small cells, in the DFT code but with older PAW data and coarser k-meshes, the spin–orbit part in its multicollinear form, which we trust less, differed from the projected form's by a median of 21%, and had the other sign for 6. In the projected form, second variation came within 10% of self-consistent runs for 56 of the 58 of those that had both."}, "notes": ["In the calculated order, spins are opposed in all of the Tc–Tc pairs at 7.10 Å and in none at 7.13 Å. The real crystal's pattern can be another.", "With 4d and 5d ions we have set three insulators against measurements, whose sizes are uncertain by a factor of two or three. For SrRu₂O₆ and NaOsO₃ r²SCAN gave the measured easy axis, but a smaller size, by up to about five times, or fifteen with canting left out. For (NH₄)₂ReF₆, with rubidium standing in for its ammonium, it gave about twice the size that a powder's susceptibility suggests, and the other sign.", "The anisotropy is for 0 K, and includes the dipolar energy. We haven't tested the orbital moments against measurements.", "The remaining notes are on the crystal's structure and ground state.", "Without a U, the gap in r²SCAN+rVV10 of a compound with moments on an open d shell can be several times too narrow.", "r²SCAN+rVV10 can choose the wrong magnetic order, or give one to a crystal that really has none."], "values": {"anisotropy_constant_MJ_per_m3": -0.6, "anisotropy_energy_meV_per_magnetic_atom": -0.95, "easy_plane_at_right_angles_to": "c", "direction_is_clear_of_the_known_error": true, "orbital_moments_μB": {"spins along c": {"Tc": -0.027, "Br": 0.005, "Cl": 0.005}, "spins along a": {"Tc": 0.009, "Br": 0.002, "Cl": 0.003}}}, "structure": {"cell": {"a": 7.131, "c": 10.01}, "sites": [["Rb", "4d", 0, 0.5, 0.25], ["Tc", "2a", 0, 0, 0], ["Br", "4e", 0, 0, 0.2514], ["Cl", "8h", 0.2343, 0.2343, 0]], "relaxed_in": "r²SCAN+rVV10", "starting_structure": "a calculated one from the Alexandria database"}, "ground_state": {"method": "r²SCAN+rVV10", "program": "dft", "energy_above_hull_meV_per_atom": 4, "magnetic_order": "antiferromagnetic"}, "notes_on_the_results": {"notes": ["Spin–orbit coupling is added to the collinear state by second variation. In r²SCAN the spin moments within atomic spheres are Tc ±2.07, Cl ±0.05 μB. Without spin–orbit coupling, and on a rough k-mesh, the gap is about 2.1 eV.", "The spins lie in the plane at right angles to c. Along c they cost 0.95 meV per magnetic atom more, so K = −0.60 MJ/m³.", "In meV per magnetic atom, the energy along a less that along c is made of −0.94 from spin–orbit coupling in second variation and −0.01 from the dipolar fields between the atoms (without a sample's shape). Half the change in each element's spin–orbit energy is Rb +0.01, Tc −0.16, Br −0.85, Cl +0.14. That splits what two elements cause together equally between them, and would add up to the first part if second order were exact.", "Orbital moments are means over a site's atoms, projected on orthogonalised (Löwdin) atomic orbitals, in second variation, and positive where parallel to the atom's spin.", "The dipolar part is summed over the spin density of the run without spin–orbit coupling. It leaves out each atom's field on itself, taking an atom to be all the points that lie nearest to it.", "In its projected form, r²SCAN sees the spin density only along the direction that is being tested, so a tilt of the spins away from that direction has no exchange field.", "The finest k-mesh has 256 points, with a smearing of 0.05 eV. The directions are compared by their free energies at that smearing. The PAW data and the cutoff, of 528 eV, are the defaults of the DFT code."]}, "run_times": {"this_property": ["r²SCAN single point (18 atoms, 32 k-points, spin-polarised): 13 s on 4 vCPUs (Intel Xeon).", "NumPy and SciPy, dipolar sum over the spin density: 12 s on 4 vCPUs (Intel Xeon).", "r²SCAN single point with force-theorem magnetic anisotropy, continued from the converged state, 2 runs (18 atoms, 32 k-points, spin-polarised): 48 s and 97 s (256-point k-mesh for the non-self-consistent bands) on 4 vCPUs (Intel Xeon).", "Together these used 11 vCPU-minutes."]}}